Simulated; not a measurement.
{"formula": "MgZn7Se8", "space_group": "F-43m", "property": "a dopant's or impurity's charge states, levels and formation energy", "of": {"defect": "Re on Mg's site"}, "series": ["Guests on Mg's site in MgZn7Se8 (F-43m)", "Re on Mg's site in different crystals"], "results": {"r²SCAN": {"method": {"name": "r²SCAN supercell at one k-point, searched from several starting structures in PBEsol, corrected for its size, and set against HSE06's band edges, with the energies of the states that are stable or nearly so from a larger supercell of 128 atoms", "program": "VASP 6.6.1 for the supercells and the alignment of the band edges, and our DFT code for the host's permittivities, gap in HSE06 and competing phases, with our own scripts for the search, the relaxations and the size correction", "known_error": "As it's run here, against 33 measured levels of 4d and 5d metals on a site (21 in Si or Ge), this method was 0.18 eV off on average, or 14% of the gap (35% at worst), and mostly too high, where guessing mid-gap is 26% off. Any that it didn't find in the gap (5) count as at its edge. That passed our mark. The tests of the method as it's run here weren't blind: the calculation, and our rules for which values count, were refined after results on those cases had been seen, though nothing was fitted to them. Formation energies were checked only for 8 interstitial 3d metals in Si, and were 0.43 eV (16%) from measured ones on average, and mostly too low.", "formation_energies": "They are VASP's, all raised by 0.01 eV, which is our DFT code's difference from it on single points at a charge of +1, each with its own elements. That is because VASP's PAW files here are lighter."}, "values": {"host_band_gap_in_HSE06_eV": 2.5, "stable_charges": [3, 2, 1, 0], "transition_levels": [{"charges": "+3/+2", "above_valence_band_eV": 0.2, "below_conduction_band_eV": 2.29}, {"charges": "+2/+1", "above_valence_band_eV": 0.69, "below_conduction_band_eV": 1.81}, {"charges": "+1/0", "above_valence_band_eV": 1.85, "below_conduction_band_eV": 0.64}], "formation_energy_with_fermi_level_at_valence_band_top_eV": {"+4": 3.89, "+3": 3.21, "+2": 3.41, "+1": 4.1, "0": 5.95, "-1": 8.91}, "formation_energy_with_fermi_level_in_mid_gap_eV": 5.34, "growth_for_these_energies": {"chemical_potentials_from_elements_at_0_K_eV": {"Re": 0.0, "Mg": 0.0}}, "unpaired_electrons": {"+3": 2, "+2": 1, "+1": 0, "0": null}, "capture_of_a_carrier": {"charge_before": 2, "captures": "electron", "zero_phonon_line_eV": 1.81, "relaxation_energy_eV": 0.2, "mean_phonon_energy_meV": 23, "huang_rhys_factor": 8.5, "classical_barrier_to_nonradiative_capture_eV": 3.3, "emission_peak_if_radiative_eV": 1.61, "emission_width_at_300_K_eV": 0.25}, "further_charges_may_be_stable": true}, "bader_charges": {"method": "Bader's partition of r²SCAN's density in our DFT code, on VASP's structures and spins, in units of e. They are usually much smaller than formal charges.", "by_the_cell's_charge": {"+3": {"guest": 1.04, "atom_that_it_replaces": 1.64, "nearest_neighbours": [{"element": "Se", "count": 4, "mean_charge": -0.59, "in_the_perfect_crystal": -1.04}]}, "+2": {"guest": 0.94, "atom_that_it_replaces": 1.64, "nearest_neighbours": [{"element": "Se", "count": 4, "mean_charge": -0.65, "in_the_perfect_crystal": -1.04}]}, "+1": {"guest": 0.81, "atom_that_it_replaces": 1.64, "nearest_neighbours": [{"element": "Se", "count": 4, "mean_charge": -0.7, "in_the_perfect_crystal": -1.04}]}, "0": {"guest": 0.73, "atom_that_it_replaces": 1.64, "nearest_neighbours": [{"element": "Se", "count": 4, "mean_charge": -0.82, "in_the_perfect_crystal": -1.04}]}}}, "second_code": {"method": "Our DFT code repeated the stable states in r²SCAN as single points on VASP's structures and spins, with its own PAW files and its own energies of the elements. It then searched each for a lower electronic state, with the spin free and the atoms held. The structures, the band edges, any change in a larger supercell and any hydrogen-like estimate are taken from the first calculation, so those aren't checked.", "levels_above_valence_band": {"(+3/+2)": {"VASP_eV": 0.2, "dft_eV": 0.22, "difference_as_percent_of_the_gap": 0.8}, "(+2/+1)": {"VASP_eV": 0.69, "dft_eV": 0.71, "difference_as_percent_of_the_gap": 1.0}, "(+1/0)": {"VASP_eV": 1.85, "dft_eV": 1.83, "difference_as_percent_of_the_gap": -0.8}}, "formation_energy_from_the_elements_in_mid_gap": {"VASP_eV": 5.34, "dft_eV": 5.34, "difference_as_percent": 0.1}, "search_by_charge": {"+3": "It found no state more than 0.05 eV lower.", "+2": "It found no state more than 0.05 eV lower.", "+1": "It found no state more than 0.05 eV lower.", "0": "It found no state more than 0.05 eV lower."}}, "g0w0": {"method": "Our DFT code ran G₀W₀ from r²SCAN, without spin–orbit coupling, on the host's own cell, with a k-mesh of 2×2×2, and on the defect's closed shells, with the supercell's 64 sites and one k-point. A closed shell's quasiparticle gives the level with the atoms held, and our own code corrects that for the cell's size, taking its charge as a point. VASP's energy of the relaxation that follows is added where an electron leaves, and subtracted where one arrives. A level that takes several electrons at once is the mean of its steps. These levels weren't converged in the cell's size or checked against measurements, and a d or f level can depend strongly on the functional from which G₀W₀ starts.", "host's_gap_eV": 2.88, "levels": {"(+2/+1)": {"r²SCAN's_level_as_percent_of_HSE06's_gap": 28, "G₀W₀'s_level_above_its_valence_band_eV": 0.92, "as_percent_of_its_gap": 32, "steps": [{"from_charge": 1, "to_charge": 2, "G₀W₀'s_level_with_the_atoms_held_eV": 0.76, "r²SCAN's_relaxation_energy_eV": 0.21, "change_in_a_larger_supercell_eV": -0.06}]}}}}, "HSE06": {"method": {"name": "HSE06 supercell at one k-point, with the atoms relaxed from where r²SCAN left them after a search in PBEsol, and corrected for its size, with r²SCAN's changes of energy in a larger supercell of 128 atoms", "program": "Our DFT code, after the semilocal runs in VASP 6.6.1, with our own scripts for the search, the relaxations and the size correction", "known_error": "As it's run here, against 33 measured levels of 4d and 5d metals on a site (21 in Si or Ge), this method was 0.12 eV off on average, or 10% of the gap (32% at worst), and mostly too high, where guessing mid-gap is 26% off. Any that it didn't find in the gap (6) count as at its edge. That passed our mark. The tests of the method as it's run here weren't blind: the calculation, and our rules for which values count, were refined after results on those cases had been seen, though nothing was fitted to them."}, "values": {"host_band_gap_eV": 2.5, "stable_charges": [3, 2, 1, 0], "transition_levels": [{"charges": "+3/+2", "above_valence_band_eV": 0.03, "below_conduction_band_eV": 2.46}, {"charges": "+2/+1", "above_valence_band_eV": 0.59, "below_conduction_band_eV": 1.91}, {"charges": "+1/0", "above_valence_band_eV": 1.63, "below_conduction_band_eV": 0.86}], "capture_of_a_carrier": {"charge_before": 2, "captures": "electron", "zero_phonon_line_eV": 1.91, "relaxation_energy_eV": 0.24, "mean_phonon_energy_meV": 26, "huang_rhys_factor": 9.3, "classical_barrier_to_nonradiative_capture_eV": 2.89, "emission_peak_if_radiative_eV": 1.67, "emission_width_at_300_K_eV": 0.27}}}, "DD-RSH-CAM": {"method": {"name": "DD-RSH-CAM supercell at one k-point, with the atoms relaxed from where r²SCAN left them after a search in PBEsol, and corrected for its size, with r²SCAN's changes of energy in a larger supercell of 128 atoms", "program": "Our DFT code, after the semilocal runs in VASP 6.6.1, with our own scripts for the search, the relaxations and the size correction", "known_error": "As it's run here, against 31 measured levels of 4d and 5d metals on a site (21 in Si or Ge), this method was 0.17 eV off on average, or 13% of the gap (32% at worst), and mostly too high, where guessing mid-gap is 25% off. Any that it didn't find in the gap (6) count as at its edge. That passed our mark. It gave no value for 2 more. The tests of the method as it's run here weren't blind: the calculation, and our rules for which values count, were refined after results on those cases had been seen, though nothing was fitted to them."}, "values": {"host_band_gap_eV": 3.2, "stable_charges": [3, 2, 1, 0], "transition_levels": [{"charges": "+3/+2", "above_valence_band_eV": 0.26, "below_conduction_band_eV": 2.94}, {"charges": "+2/+1", "above_valence_band_eV": 0.82, "below_conduction_band_eV": 2.38}, {"charges": "+1/0", "above_valence_band_eV": 1.59, "below_conduction_band_eV": 1.61}], "capture_of_a_carrier": {"charge_before": 2, "captures": "electron", "zero_phonon_line_eV": 2.38, "relaxation_energy_eV": 0.24, "mean_phonon_energy_meV": 26, "huang_rhys_factor": 9.4, "classical_barrier_to_nonradiative_capture_eV": 4.69, "emission_peak_if_radiative_eV": 2.14, "emission_width_at_300_K_eV": 0.28}}}}, "agreement": "The functionals r²SCAN, HSE06 and DD-RSH-CAM agree that this defect can turn positive (a donor level), and that it is stable at a charge of +3, +2, +1 and 0. A level counts here however deep it is, and needn't dope the crystal. Further charges may be stable in r²SCAN. Of the levels that can be compared, (+1/0) differs most: r²SCAN, HSE06 and DD-RSH-CAM put it 74%, 65% and 50% of the way up their gaps, and differ by 24% of the gap. These results aren't independent: the hybrids start from r²SCAN's structures and spins, or from each other's, and try no other charge, and r²SCAN takes HSE06's band edges.", "formation_energy_from_the_elements_in_mid_gap": {"about": "The guest comes from its element at 0 K, and any atom that it replaces returns to its own, so no compound limits their chemical potentials. The Fermi level is in the middle of HSE06's gap, and each method has its own lowest charge there. The elements have r²SCAN's structures and magnetic orders in each method, but for weak moments and moves worth under 0.05 eV, and any change that r²SCAN found in a larger supercell is added in each. Unless it's noted otherwise, the r²SCAN and rev-vdW-DF2 values are VASP's, shifted by our DFT code's difference from it on single points in r²SCAN. The HSE06 value comes from the same code and supercells as its levels, with no dispersion forces. The rev-vdW-DF2 value comes from single points in VASP on r²SCAN's structures and spins, at each charge within 0.5 eV of the lowest in r²SCAN. HSE06's and rev-vdW-DF2's formation energies haven't been checked against measurements. HSE06's value rests on elemental Re, and a hybrid is poorly suited to a metal with partly filled d bands.", "r²SCAN": {"program": "VASP, shifted towards our DFT code", "charge": 1, "energy_eV": 5.34}, "HSE06": {"program": "our DFT code", "charge": 1, "energy_eV": 5.12, "by_charge_with_fermi_level_at_valence_band_top_eV": {"+3": 3.25, "+2": 3.29, "+1": 3.87, "0": 5.51}}, "rev-vdW-DF2": {"program": "VASP, shifted towards our DFT code", "charge": 1, "energy_eV": 5.34}, "agreement": {"on_the_sign": "they agree", "spread_eV": 0.22, "spread_as_percent_of_the_mean_size": 4}}, "explaining_quantities": {"about": "These are for the first supercell, and the charges that came out stable, except those whose energy is only an estimate. Each functional relaxes from the last one's structure, and stops once it's predicted to gain under 8 meV more (16 in r²SCAN, after its first step), so distances may be a few hundredths of an Å off its own minimum, or still the last one's. One k-point can split bonds that should be equal, by as much as 6% for a soft centre in a narrow gap, and so a splitting of that size doesn't show a real distortion. A guest's move off its site may be false too. Orbitals are Kohn–Sham ones at the supercell's one k-point, which misses the band edges, and count from that functional's own valence-band top with no correction for the cell's charge, so they aren't transition levels. The nearest atoms needn't all be bonded.", "host_band_edges_on_r²SCAN's_structure_with_the_mean_potentials_aligned": {"r²SCAN": {"valence_band_top_eV": 0.0, "conduction_band_bottom_eV": 1.95}, "HSE06": {"valence_band_top_eV": -0.34, "conduction_band_bottom_eV": 2.16}}, "host_static_permittivity_in_r²SCAN_principal_values": [9.2, 9.2, 9.2], "r²SCAN": {"moments_and_shares": "within VASP's atomic spheres", "nearest_atoms_of_the_replaced_atom_Å": {"Se": [2.52, 2.52, 2.52, 2.52]}, "by_charge": {"+3": {"nearest_atoms_Å": {"Se": [2.36, 2.37, 2.37, 2.37]}, "guest_off_its_site_Å": 0.03, "largest_move_of_a_host_atom_Å": 0.19, "the_cell's_moment_μB": 2, "moment_on_the_guest_μB": 1.38, "highest_filled_orbital": {"eV": -0.2, "percent_on_the_guest": 21}, "lowest_empty_orbital": {"eV": 0.76, "percent_on_the_guest": 65}}, "+2": {"nearest_atoms_Å": {"Se": [2.39, 2.39, 2.39, 2.39]}, "guest_off_its_site_Å": 0.02, "largest_move_of_a_host_atom_Å": 0.16, "the_cell's_moment_μB": 1, "moment_on_the_guest_μB": 0.74, "highest_filled_orbital": {"eV": 0.55, "percent_on_the_guest": 65}, "lowest_empty_orbital": {"eV": 0.91, "percent_on_the_guest": 69}}, "+1": {"nearest_atoms_Å": {"Se": [2.41, 2.41, 2.41, 2.41]}, "guest_off_its_site_Å": 0.01, "largest_move_of_a_host_atom_Å": 0.12, "the_cell's_moment_μB": 0, "highest_filled_orbital": {"eV": 0.78, "percent_on_the_guest": 69}, "lowest_empty_orbital": {"eV": 1.99, "percent_on_the_guest": 65}}, "0": {"is_settled": false, "nearest_atoms_Å": {"Se": [2.55, 2.55, 2.55, 2.56]}, "guest_off_its_site_Å": 0.02, "largest_move_of_a_host_atom_Å": 0.04, "the_cell's_moment_μB": 5, "moment_on_the_guest_μB": 3.69, "highest_filled_orbital": {"eV": 1.1, "percent_on_the_guest": 58}, "lowest_empty_orbital": {"eV": 2.54, "percent_on_the_guest": 79}}}}, "HSE06": {"moments_and_shares": "Hirshfeld's and Voronoi's, in our DFT code", "nearest_atoms_of_the_replaced_atom_Å": {"Se": [2.52, 2.52, 2.52, 2.52]}, "by_charge": {"+3": {"nearest_atoms_Å": {"Se": [2.35, 2.36, 2.36, 2.36]}, "guest_off_its_site_Å": 0.02, "largest_move_of_a_host_atom_Å": 0.2, "the_cell's_moment_μB": 2, "moment_on_the_guest_μB": 1.32, "highest_filled_orbital": {"eV": -0.25, "percent_on_the_guest": 10}, "lowest_empty_orbital": {"eV": 1.31, "percent_on_the_guest": 52}}, "+2": {"nearest_atoms_Å": {"Se": [2.37, 2.37, 2.37, 2.37]}, "guest_off_its_site_Å": 0.02, "largest_move_of_a_host_atom_Å": 0.18, "the_cell's_moment_μB": 1, "moment_on_the_guest_μB": 0.7, "highest_filled_orbital": {"eV": 0.39, "percent_on_the_guest": 45}, "lowest_empty_orbital": {"eV": 1.55, "percent_on_the_guest": 55}}, "+1": {"nearest_atoms_Å": {"Se": [2.4, 2.4, 2.4, 2.4]}, "guest_off_its_site_Å": 0.01, "largest_move_of_a_host_atom_Å": 0.13, "the_cell's_moment_μB": 0, "highest_filled_orbital": {"eV": 0.65, "percent_on_the_guest": 52}, "lowest_empty_orbital": {"eV": 2.64, "percent_on_the_guest": 46}}, "0": {"no_atom_moved_in_this_functional": true, "nearest_atoms_Å": {"Se": [2.55, 2.55, 2.55, 2.56]}, "guest_off_its_site_Å": 0.02, "largest_move_of_a_host_atom_Å": 0.04, "the_cell's_moment_μB": 5, "moment_on_the_guest_μB": 3.83, "highest_filled_orbital": {"eV": 1.03, "percent_on_the_guest": 43}, "lowest_empty_orbital": {"eV": 3.32, "percent_on_the_guest": 14}}}}, "DD-RSH-CAM": {"moments_and_shares": "Hirshfeld's and Voronoi's, in our DFT code", "nearest_atoms_of_the_replaced_atom_Å": {"Se": [2.51, 2.51, 2.51, 2.51]}, "by_charge": {"+3": {"nearest_atoms_Å": {"Se": [2.33, 2.34, 2.34, 2.34]}, "guest_off_its_site_Å": 0.02, "largest_move_of_a_host_atom_Å": 0.2, "the_cell's_moment_μB": 2, "moment_on_the_guest_μB": 1.39, "highest_filled_orbital": {"eV": -0.28, "percent_on_the_guest": 5}, "lowest_empty_orbital": {"eV": 1.89, "percent_on_the_guest": 51}}, "+2": {"nearest_atoms_Å": {"Se": [2.37, 2.37, 2.38, 2.38]}, "guest_off_its_site_Å": 0.02, "largest_move_of_a_host_atom_Å": 0.16, "the_cell's_moment_μB": 1, "moment_on_the_guest_μB": 0.76, "highest_filled_orbital": {"eV": 0.3, "percent_on_the_guest": 42}, "lowest_empty_orbital": {"eV": 2.13, "percent_on_the_guest": 55}}, "+1": {"nearest_atoms_Å": {"Se": [2.41, 2.41, 2.41, 2.41]}, "guest_off_its_site_Å": 0.01, "largest_move_of_a_host_atom_Å": 0.11, "the_cell's_moment_μB": 0, "highest_filled_orbital": {"eV": 0.52, "percent_on_the_guest": 49}, "lowest_empty_orbital": {"eV": 3.22, "percent_on_the_guest": 47}}, "0": {"nearest_atoms_Å": {"Se": [2.58, 2.58, 2.58, 2.58]}, "guest_off_its_site_Å": 0.01, "largest_move_of_a_host_atom_Å": 0.08, "the_cell's_moment_μB": 5, "moment_on_the_guest_μB": 3.98, "highest_filled_orbital": {"eV": 0.88, "percent_on_the_guest": 39}, "lowest_empty_orbital": {"eV": 4.02, "percent_on_the_guest": 2}}}}}, "structure": {"host": {"relaxed_in": "r²SCAN", "relaxed_by": "our DFT code", "cell": {"a": 11.404}, "sites": [["Mg", "4a", 0, 0, 0], ["Zn", "4b", 0.5, 0.5, 0.5], ["Zn", "24g", 0.0001, 0.25, 0.25], ["Se", "16e", 0.128, 0.128, 0.128], ["Se", "16e", 0.6251, 0.6251, 0.6251]], "starting_structure": "an ordered model of a disordered alloy, made by putting other elements into a structure from the Materials Project or the Crystallography Open Database and relaxing it with the learned potential PET-OMat"}, "defect_in_r²SCAN": {"supercell_vectors_Å": [[0.0, 11.404, 0.0], [-11.404, 0.0, 0.0], [0.0, 0.0, 11.404]], "the_16_nearest_atoms_from_the_guest_by_charge_Å": {"+3": [["Se", -1.36, -1.36, 1.36], ["Se", 1.35, -1.4, -1.36], ["Se", 1.36, 1.36, 1.4], ["Se", -1.4, 1.35, -1.36], ["Zn", 2.89, 0.08, -2.9], ["Zn", 0.08, 2.89, -2.9], ["Zn", 2.9, 2.89, -0.08], ["Zn", -0.12, 2.9, 2.94], ["Zn", 2.9, -0.12, 2.93], ["Zn", -2.94, 2.9, 0.12], ["Zn", 2.9, -2.94, 0.12], ["Zn", -0.12, -2.94, -2.9], ["Zn", -2.94, -0.12, -2.9], ["Zn", 0.09, -2.94, 2.94], ["Zn", -2.94, -2.94, -0.09], ["Zn", -2.94, 0.09, 2.94]], "+2": [["Se", -1.39, -1.37, 1.37], ["Se", 1.38, -1.39, -1.37], ["Se", 1.38, 1.37, 1.39], ["Se", -1.42, 1.36, -1.36], ["Zn", 2.87, 0.05, -2.87], ["Zn", 2.87, 2.87, -0.05], ["Zn", 0.05, 2.87, -2.87], ["Zn", 2.87, -0.08, 2.9], ["Zn", 2.87, -2.9, 0.08], ["Zn", -2.9, -0.09, -2.87], ["Zn", -2.9, 2.87, 0.08], ["Zn", -0.09, -2.9, -2.87], ["Zn", -0.09, 2.87, 2.91], ["Zn", -2.89, 0.06, 2.89], ["Zn", -2.89, -2.9, -0.06], ["Zn", 0.06, -2.9, 2.9]], "+1": [["Se", 1.39, 1.39, 1.4], ["Se", 1.39, -1.4, -1.39], ["Se", -1.4, 1.39, -1.39], ["Se", -1.39, -1.39, 1.39], ["Zn", 0.02, 2.85, -2.85], ["Zn", 2.85, 2.85, -0.03], ["Zn", 2.85, 0.02, -2.85], ["Zn", -2.87, -0.04, -2.85], ["Zn", 2.85, -0.05, 2.87], ["Zn", 2.85, -2.87, 0.04], ["Zn", -2.87, 2.85, 0.05], ["Zn", -0.05, 2.85, 2.87], ["Zn", -0.05, -2.87, -2.85], ["Zn", 0.02, -2.86, 2.87], ["Zn", -2.86, -2.87, -0.03], ["Zn", -2.87, 0.02, 2.87]], "0, not settled": [["Se", -1.46, -1.48, 1.47], ["Se", -1.47, 1.46, -1.48], ["Se", 1.49, 1.46, 1.47], ["Se", 1.48, -1.47, -1.47], ["Zn", -2.84, 2.85, 0.01], ["Zn", -2.84, 0.0, 2.86], ["Zn", 0.02, 2.85, -2.86], ["Zn", 0.01, 2.85, 2.86], ["Zn", 0.0, -2.86, -2.85], ["Zn", -2.85, -0.03, -2.86], ["Zn", 2.87, 2.85, -0.01], ["Zn", 2.87, 0.0, -2.85], ["Zn", 2.86, -2.86, 0.01], ["Zn", 0.02, -2.87, 2.86], ["Zn", -2.85, -2.87, -0.01], ["Zn", 2.87, -0.02, 2.86]]}}}, "notes": {"on all the methods": ["Charges from +5 to −1 were calculated, in a supercell of 64 atoms whose images lie 11.4 Å apart. There, at one mean-value k-point, away from Γ, VASP relaxed 47 defect structures with PBEsol, and then, with r²SCAN, the best at each charge that the defect held. A relaxation stops, often at its first step in the second functional, once it is predicted to gain under 4 meV more in the first or 8 meV in the second (16 after its first step), and that gain is counted. One that runs out of steps may have up to 50 meV left. The size correction (after Kumagai and Oba) uses a static permittivity of 9.2. Of the structures in PBEsol, 20 began from random distortions, at charges of +3, +2, +1, 0 and −1. Where PBEsol left other forms near the best there, the lowest few were relaxed in r²SCAN too. That stage found no clearly lower state that is counted.", "Only the nearest neighbours are listed, so longer bonds may be left out.", "Every value leaves out spin–orbit coupling, which in r²SCAN narrows the host's gap by 0.12 eV (6%). It is strong in the 5d shell of Re, so any level or spin that involves that shell is less sure.", "The host was relaxed with its symmetry kept. On a coarser k-mesh that both codes took, VASP's gap with the supercell's PAW files differs from our DFT code's in HSE06 by −0.019 eV (−0.7%), and in DD-RSH-CAM by −0.023 eV (−0.7%).", "DD-RSH-CAM's share of exact exchange comes from the electronic permittivity in r²SCAN, and wasn't made self-consistent. Fitted to the screening in the random-phase approximation on r²SCAN's bands, its inverse range is 1.22 Å⁻¹.", "The search can still miss a lower structure. In 91 settled defects of a random sample, twelve further random starting structures at each charge that they held lowered the least energy at some Fermi level by over 0.1 eV in 11, in r²SCAN's first supercell. The median of those falls was 0.4 eV (17% of the gap), and the largest 1.9 eV. Counting unstable charges too, 27 of 424 states fell by over 0.1 eV. This record's values include no such further random structures.", "To scale any error here, 0.1 eV is 4% of this crystal's gap in HSE06. The tests and other runs of ours that the methods' notes cite mostly used earlier builds of the programs."], "on r²SCAN": ["At a charge of −1, HSE06's search found another spin lower, by up to 0.21 eV. That may not have been run or counted in r²SCAN, so its energy there may be too high, and a level wrong or missing.", "Aligned by the mean electrostatic potential, HSE06's valence-band top lies 0.34 eV below r²SCAN's, and its conduction-band bottom 0.20 eV above r²SCAN's, whose gap is 1.95 eV with the supercell's settings. Unless it is said below, a deep level stays put while those edges move, so its depth changes by that edge's shift.", "With r²SCAN, VASP also relaxed the states that are stable or nearly so in a larger supercell, of 128 atoms whose images lie 16.1 Å apart, and corrected them likewise. That changed their energies by +0.19 eV at +3, +0.10 eV at +2, +0.04 eV at +1, +0.01 eV at 0 and +0.06 eV at 0 with the electron trapped. The results include those changes, while the structures and the relaxation that follows a capture are the first cell's. Any other charge takes the change of the nearest one that was repeated without a trapped carrier. Counting from the valence-band top, the first cell alone gave (+3/+2) at 0.30 eV; (+2/+1) at 0.74 eV; (+1/0) at 1.88 eV.", "No negative state was found to be stable in the gap (though the crossing (0/−1) lies only 0.46 eV inside the conduction band).", "At a charge of +3, with two unpaired electrons and 79% of the atoms' spin on one Re, it has 4 Se at 2.37 Å, where Mg had 4 Se at 2.53 Å. At a charge of +2, with one unpaired electron and 83% of the atoms' spin on one Re, it has 4 Se at 2.39 Å, where Mg had 4 Se at 2.53 Å. At a charge of +1, it has 4 Se at 2.41 Å, where Mg had 4 Se at 2.53 Å. At a charge of 0, with five unpaired electrons and 89% of the atoms' spin on one Re, it has 4 Se at 2.55 Å, where Mg had 4 Se at 2.53 Å.", "At a charge of +2 the defect can capture an electron from the conduction-band bottom, which frees 1.81 eV. The atoms then move, by 1.6 amu^½ Å in mass-weighted distance, and give 0.20 eV to phonons, so the emission peaks at 1.61 eV. Of that relaxation, 0.08 eV is the correction for the cell's size, mostly for the ions' polarisation beyond it. The motion and its forces are only those within the cell. By the forces that set off that motion, the phonons' mean energy is 23 meV, and so the Huang–Rhys factor is 8.5. That makes the band 0.16 eV wide at half its height in the cold, and 0.25 eV at 300 K. The two states' parabolas cross 3.3 eV up, which is the classical barrier to capture without light. Any error in HSE06's gap passes into these energies. Stiff modes rule the phonons' mean energy, so the Huang–Rhys factor is a lower bound. This isn't the light of a transition within Re's own d or f shells, which wasn't calculated. In our tests of an earlier version of this method in GaN, emission peaks were 0.15 to 0.9 eV too low, or 4 to 26% of its gap.", "Where Re has a partly filled d or f shell, its levels are less sure, since r²SCAN misplaces such a shell. The spin isn't settled, since in the first supercell, with one unpaired electron the charge of 0 lies only about 0.13 eV higher than with five. That near the valence-band top, and at so high a charge, (+3/+2) may not lie in the gap at all, given the error of the correction for the cell's size.", "With the Fermi level at the valence-band top, the formation energy is 4.78 eV at a charge of +5. By these runs that charge is never stable, and in a larger cell the defect may not keep it.", "At a charge of +4, where it isn't stable, the last carriers may be the band's own, which only so small a cell holds near the defect. The size correction reaches 2.5 eV in the first supercell, so the energy at a charge of +4 is less sure. The level (+3/+2) lies inside r²SCAN's own valence band, and would leave the gap if it moved with that edge to HSE06's. HSE06 often makes so wide a gap too narrow, by a few tenths of an eV or, in the widest, by over 2 eV, so levels may lie further from one edge or both than is given, and one just inside the true gap may be missed. The edges' error also passes into the formation energies of charged states, and of those with a shallow or localised carrier.", "The formation energies count from the elements at 0 K, and not from a real growth, since a compound that limits that is held out so that predictions can be checked on it. So they don't tell how readily the defect forms, and may be below zero."], "on HSE06": ["Our DFT code then relaxed the perfect cell and twelve of the defect's structures in HSE06, on the same lattice. The perfect cell's atoms hardly moved. The valence-band top and the gap of 2.50 eV are HSE06's by our DFT code for the crystal's own cell, whose atoms were relaxed likewise, but on a k-mesh and with its symmetry kept. That hardly changed the gap.", "At each structure's end our DFT code searched for a lower electronic state, with the net spin free. The atoms were held in that search, so it can miss a state that is lower only once they have moved. At a charge of −1 the state that counts is that search's, with four unpaired electrons, and lies 0.21 eV below the state with two unpaired electrons from which the search began, which is part of its gain on relaxing.", "With r²SCAN, VASP also relaxed the states that are stable or nearly so in a larger supercell, of 128 atoms whose images lie 16.1 Å apart, and corrected them likewise. That changed their energies by +0.19 eV at +3, +0.10 eV at +2, +0.04 eV at +1 and +0.01 eV at 0. HSE06 wasn't run in that cell, and its energies at those charges are given the same changes. Any other charge takes the change of the nearest one that was repeated without a trapped carrier. Where its own electron is spread and not trapped, that state takes the change of the one without it.", "As the Fermi level rises through the gap, the defect's charge goes from +3 to +2, then +1, then 0. (+3/+2) lies 0.03 eV above the valence-band top and 2.46 eV below the conduction-band bottom. (+2/+1) lies 0.59 eV above the valence-band top and 1.91 eV below the conduction-band bottom. (+1/0) lies 1.63 eV above the valence-band top and 0.86 eV below the conduction-band bottom. No negative state was found to be stable in the gap.", "Counting from the valence-band top, the study from r²SCAN's energies, in the same gap, has (+3/+2) at 0.20 eV; (+2/+1) at 0.69 eV; (+1/0) at 1.85 eV.", "At a charge of +3, with two unpaired electrons and 66% of the atoms' spin on one Re, it has 4 Se at 2.36 Å, where Mg had 4 Se at 2.53 Å. At a charge of +2, with one unpaired electron and 70% of the atoms' spin on one Re, it has 4 Se at 2.37 Å, where Mg had 4 Se at 2.53 Å. At a charge of +1, it has 4 Se at 2.40 Å, where Mg had 4 Se at 2.53 Å. At a charge of 0, with five unpaired electrons and 77% of the atoms' spin on one Re, it has 4 Se at 2.55 Å, where Mg had 4 Se at 2.53 Å.", "The defect's own relaxation in HSE06 gained 0.05 eV at +5, 0.04 eV at +4, 0.01 eV at +3, 0.01 eV at +2, 0.00 eV at +1, 0.00 eV at 0 and 0.22 eV at −1.", "At a charge of +2 the defect can capture an electron from the conduction-band bottom, which frees 1.91 eV. The atoms then move, by 1.6 amu^½ Å in mass-weighted distance, and give 0.24 eV to phonons, so the emission peaks at 1.67 eV. Of that relaxation, 0.08 eV is the correction for the cell's size, mostly for the ions' polarisation beyond it. The motion and its forces are only those within the cell. By the forces that set off that motion, the phonons' mean energy is 26 meV, and so the Huang–Rhys factor is 9.3. That makes the band 0.19 eV wide at half its height in the cold, and 0.27 eV at 300 K. The two states' parabolas cross 2.9 eV up, which is the classical barrier to capture without light. Any error in HSE06's gap passes into these energies. Stiff modes rule the phonons' mean energy, so the Huang–Rhys factor is a lower bound. This isn't the light of a transition within Re's own d or f shells, which wasn't calculated. This hybrid's light, as it's calculated here, wasn't checked against measurement.", "Where Re has a partly filled d or f shell, its levels are less sure, since its starting structures and spins come from semilocal functionals, and a hybrid too can misplace such a shell. That near the valence-band top, and at so high a charge, (+3/+2) may not lie in the gap at all, given the error of the correction for the cell's size.", "HSE06 often makes so wide a gap too narrow, by a few tenths of an eV or, in the widest, by over 2 eV, so levels may lie further from one edge or both than is given, and one just inside the true gap may be missed."], "on DD-RSH-CAM": ["Our DFT code then relaxed the perfect cell and twelve of the defect's structures in DD-RSH-CAM, on the same lattice. The perfect cell's atoms moved by up to 0.01 Å, which gained 0.02 eV, and the defect's structures were given the same moves beforehand. The valence-band top and the gap of 3.20 eV are DD-RSH-CAM's by our DFT code for the crystal's own cell, whose atoms were relaxed likewise, but on a k-mesh and with its symmetry kept. That hardly changed the gap. DD-RSH-CAM's share of exact exchange falls from 100% at short range to 16% at long range, which is the inverse of the crystal's electronic permittivity, and is half way between at 0.4 Å.", "At each structure's end our DFT code searched for a lower electronic state, with the net spin free. The atoms were held in that search, so it can miss a state that is lower only once they have moved. At a charge of −1 the state that counts is that search's, with four unpaired electrons, and lies 0.46 eV below the state with no net spin from which the search began, which is part of its gain on relaxing.", "With r²SCAN, VASP also relaxed the states that are stable or nearly so in a larger supercell, of 128 atoms whose images lie 16.1 Å apart, and corrected them likewise. That changed their energies by +0.19 eV at +3, +0.10 eV at +2, +0.04 eV at +1 and +0.01 eV at 0. DD-RSH-CAM wasn't run in that cell, and its energies at those charges are given the same changes. Any other charge takes the change of the nearest one that was repeated without a trapped carrier. Where its own electron is spread and not trapped, that state takes the change of the one without it.", "As the Fermi level rises through the gap, the defect's charge goes from +3 to +2, then +1, then 0. (+3/+2) lies 0.26 eV above the valence-band top and 2.94 eV below the conduction-band bottom. (+2/+1) lies 0.82 eV above the valence-band top and 2.38 eV below the conduction-band bottom. (+1/0) lies 1.59 eV above the valence-band top and 1.61 eV below the conduction-band bottom. No negative state was found to be stable in the gap (though the crossing (0/−1) lies only 0.40 eV inside the conduction band).", "Counting from the valence-band top, the study from r²SCAN's energies, in HSE06's gap of 2.5 eV, has (+3/+2) at 0.20 eV; (+2/+1) at 0.69 eV; (+1/0) at 1.85 eV. That puts (+3/+2) 2.29 eV, (+2/+1) 1.81 eV and (+1/0) 0.64 eV below HSE06's conduction-band bottom.", "At a charge of +3, with two unpaired electrons and 69% of the atoms' spin on one Re, it has 4 Se at 2.34 Å, where Mg had 4 Se at 2.52 Å. At a charge of +2, with one unpaired electron and 75% of the atoms' spin on one Re, it has 4 Se at 2.37 Å, where Mg had 4 Se at 2.52 Å. At a charge of +1, it has 4 Se at 2.41 Å, where Mg had 4 Se at 2.52 Å. At a charge of 0, with five unpaired electrons and 80% of the atoms' spin on one Re, it has 4 Se at 2.58 Å, where Mg had 4 Se at 2.52 Å.", "The defect's own relaxation in DD-RSH-CAM gained 0.05 eV at +5, 0.03 eV at +4, 0.01 eV at +3, 0.00 eV at +2, 0.00 eV at +1, 0.01 eV at 0 and 0.48 eV at −1.", "At a charge of +2 the defect can capture an electron from the conduction-band bottom, which frees 2.38 eV. The atoms then move, by 1.6 amu^½ Å in mass-weighted distance, and give 0.24 eV to phonons, so the emission peaks at 2.14 eV. Of that relaxation, 0.08 eV is the correction for the cell's size, mostly for the ions' polarisation beyond it. The motion and its forces are only those within the cell. By the forces that set off that motion, the phonons' mean energy is 26 meV, and so the Huang–Rhys factor is 9.4. That makes the band 0.19 eV wide at half its height in the cold, and 0.28 eV at 300 K. The two states' parabolas cross 4.7 eV up, which is the classical barrier to capture without light. Any error in DD-RSH-CAM's gap passes into these energies. Stiff modes rule the phonons' mean energy, so the Huang–Rhys factor is a lower bound. This isn't the light of a transition within Re's own d or f shells, which wasn't calculated. This hybrid's light, as it's calculated here, wasn't checked against measurement.", "Where Re has a partly filled d or f shell, its levels are less sure, since its starting structures and spins come from semilocal functionals, and a hybrid too can misplace such a shell. That near the valence-band top, and at so high a charge, (+3/+2) may not lie in the gap at all, given the error of the correction for the cell's size."]}, "run_times": ["HSE06 single point, with a search for lower states, in our DFT code, 2 runs (64 atoms): 119 to 278 s each on 8 vCPUs (AMD EPYC).", "HSE06 relaxation, with a search for lower states, in our DFT code, 13 runs (64 atoms): 144 to 2,390 s each on 8 vCPUs (AMD EPYC, Intel Xeon).", "HSE06 band edges of the host in our DFT code, 2 runs (16 atoms): 53 to 92 s each on 16 vCPUs (Intel Xeon).", "HSE06 relaxation of the host's own cell in our DFT code (16 atoms): 105 s on 8 vCPUs (Intel Xeon).", "DD-RSH-CAM single point, with a search for lower states, in our DFT code, 2 runs (64 atoms): 234 to 599 s each on 8 vCPUs (AMD EPYC, Intel Xeon).", "DD-RSH-CAM relaxation, with a search for lower states, in our DFT code, 13 runs (64 atoms): 811 to 7,435 s each on 8 vCPUs (AMD EPYC, Intel Xeon).", "DD-RSH-CAM band edges of the host in our DFT code, 2 runs (16 atoms): 64 to 142 s each on 16 vCPUs (AMD EPYC, Intel Xeon).", "DD-RSH-CAM relaxation of the host's own cell in our DFT code (16 atoms): 224 s on 8 vCPUs (Intel Xeon).", "HSE06 single point of a reference in our DFT code, 2 runs (2 atoms): 20 to 37 s each on 8 vCPUs (AMD EPYC, Intel Xeon).", "r²SCAN single point, with a search for lower states, in our DFT code, 5 runs (64 atoms): 57 to 630 s each on 8 vCPUs (AMD EPYC, Intel Xeon).", "r²SCAN single point of a reference in our DFT code, 2 runs (2 atoms): 3 to 17 s each on 8 vCPUs (AMD EPYC, Intel Xeon).", "G₀W₀ of the host in our DFT code (16 atoms): 23 s on 16 vCPUs (AMD EPYC).", "G₀W₀ of a doped supercell in our DFT code (64 atoms): 87 s on 16 vCPUs (AMD EPYC)."]}